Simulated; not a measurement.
{"fragment": "Ru(CH3C(O)CC(CH3)O)(acac)(CO)2", "formula": "RuC12H13O6", "abbreviations": {"acac": "acetylacetonate, C5H7O2"}, "face": "CsCl-type RuSi(110)", "about": "Part of a network of reactions for the thermal atomic layer deposition of RuSi on itself. The slab was cut from the crystal at rev-vdW-DF2's lattice (a = 2.931 Å), and is 6.3 Å thick, with its lowest 50% of atoms held and Ru and Si outermost. In rev-vdW-DF2 it had the lowest surface energy of 8 endings of 5 low-index faces that aren't polar, each in its smallest cell, at chemical potentials midway between those of the film's equilibria with its two neighbouring solids. In rev-vdW-DF2's tests of this slab with Cl, CO and an adatom, a finer k-mesh than the energies' moved an energy of adsorption by up to 0.03 eV (1.5%), a wider cell (where the site was the same) by 0.02 eV (1.1%), and more held layers by 0.04 eV (2.2%), where the percentages are of those energies' mean size. The film is taken to be this form of the crystal, though it may grow in another, or be amorphous.", "method": "Plane-wave PAW DFT. rev-vdW-DF2 made the structures and vibrations, from starts that learned potentials proposed, and r²SCAN+rVV10, optB88-vdW and RPBE are single points on those structures. optB88-vdW is close kin to rev-vdW-DF2, so their agreement shows little, and RPBE has no dispersion, so it binds large fragments too weakly. A star marks what is adsorbed. Each fragment is alone in its cell on a clean face, where a film that grows is crowded and rough. Energies are electronic, with no zero-point energy unless they say so. The slab is Ru56Si56, with its lowest 56 atoms held, in a cell of 1.70 nm² by 25 Å, with a dipole correction. Its k-mesh is 2×2 shifted for structures and 3×3 for energies, which are extrapolated from a Gaussian smearing of 0.2 eV. Each energy had a search for lower electronic states. rev-vdW-DF2's also tested for a magnet, and the other methods have spin only where it found one. Free molecules and solids were relaxed in rev-vdW-DF2 too, in cells and meshes of their own, and each method has one cutoff for them and the slab. Atoms count as bonded within 1.22 times the sum of their covalent radii plus 0.1 Å, and hollows of different stacking aren't told apart. Wavenumbers are with the slab held still, so by the reduced mass the stretch of a bond to one of its atoms is too low, by up to about half where that atom is much the lighter.", "search": "The learned potential PET-MAD relaxed 112 starts, which were made by docking it at random sites. It then tried 96 changes to the lowest. Another learned potential relaxed 144 more starts. DFT relaxed 4 of the proposed structures.", "known_errors": ["Against 9 binding energies of H, O and small molecules on Ru, Rh and Ir, derived from measurements, the mean absolute error was 0.33 eV (29% of the mean size) in rev-vdW-DF2, 0.49 (43%) in r²SCAN+rVV10, 0.33 (29%) in optB88-vdW and 0.29 (25%) in RPBE. In rev-vdW-DF2, all of them were too strong. RPBE's error is mostly that of NH₃ and two alkanes, which it binds too weakly or not at all. In rev-vdW-DF2, 7 differences between them of over 0.2 eV (0.61 on average) were 25% off, and 100% had the right sign. So rev-vdW-DF2 missed our pass mark (0.2 eV and 25%, with differences under 50% off and 85% right in sign). Trends between faces are barely tested. No measured case had a halogen, a precursor or a large ligand, or was on Mo or a compound.", "In all 26 whole reactions that were checked against tabulated enthalpies (of metal halides, carbonyls and RuO₄), all four methods put the way from the gaseous precursor to the film too far uphill, by a mean 1.6 to 1.9 eV a molecule (47% to 57% of the mean size). Their spread doesn't show this error, and how it's shared among the steps is unknown.", "A random 75 early fragments were searched again, about three times as hard and from another seed. In rev-vdW-DF2 that found a state over 0.1 eV lower (3% of a mean formation energy) in 6 of them, by at most 0.8 eV. The larger ones among them had had about 50 to 65 starts on PET-MAD, where later ones have 112."], "first_starts_that_became_something_else_on_PET-MAD": {"Ru(CH3C(O)CC(CH3)O)(acac)(CO)* + CO*": 8, "Ru(CH3C(O)CHC(CH3)OCO)(CH3C(O)CC(CH3)O)(CO)*": 5, "Ru(acac)(CO)2* + CH3C(O)CC(CH3)O*": 3, "Ru(CH3C(O)CHC(CH3)(O)CO)(CH3C(O)CC(CH3)O)(CO)*": 2, "others": 10}, "formation_energy_eV": {"reaction": "Ru(solid) + 12 CH4(g) + 6 H2O(g) → Ru(CH3C(O)CC(CH3)O)(acac)(CO)2* + 23.5 H2(g)", "rev-vdW-DF2": 12.92, "r²SCAN+rVV10": 14.51, "optB88-vdW": 12.19, "RPBE": 18.04, "range": "5.85 eV, 41% of their mean size (2.32 eV without RPBE)", "signs": "agree"}, "in_rev-vdW-DF2": {"bonded": "Ru to 2 Ru and 1 Si; O to 1 Si; C to 1 Ru and 1 Si; O to 1 Ru; C to 1 Ru (×2)", "bonds_to_the_slab_Å": {"Ru1–Si(s)": [2.25], "Ru1–Ru(s)": [2.83, 2.84], "O7–Si(s)": [1.76], "C22–Si(s)": [1.9], "C22–Ru(s)": [2.43], "O28–Ru(s)": [2.13], "C29–Ru(s)": [2.02], "C31–Ru(s)": [2.06]}, "own_bonds_Å": {"C2–C6": 1.49, "C6–O7": 1.32, "C6–C8": 1.38, "C8–C10": 1.43, "C10–C11": 1.5, "Ru1–O15": 2.24, "C10–O15": 1.28, "C16–C20": 1.51, "Ru1–O21": 2.13, "C20–O21": 1.26, "C20–C22": 1.48, "C22–C23": 1.44, "C23–C24": 1.51, "C23–O28": 1.27, "Ru1–C29": 2.03, "C29–O30": 1.19, "Ru1–C31": 2.0, "C31–O32": 1.19}, "bader_charge_e": -2.37, "bader_charges_e": {"Ru1": 0.32, "C2": 0.01, "C6": 0.65, "O7": -1.34, "C8": -0.03, "C10": 0.79, "C11": 0.0, "O15": -1.12, "C16": 0.0, "C20": 0.81, "O21": -1.1, "C22": -0.77, "C23": 0.78, "C24": 0.01, "O28": -1.09, "C29": 0.71, "O30": -1.11, "C31": 0.73, "O32": -1.1}, "work_function_eV": {"clean": 5.13, "with_it": 4.21}, "d_band_centre_of_the_bonded_atoms_when_clean_eV": -1.32, "largest_move_of_a_slab_atom_Å": 0.53, "poses_and_their_eV_above_it_on_the_structures_mesh": [["Ru to 2 Ru and 1 Si; O to 1 Si; C to 1 Ru and 1 Si; O to 1 Ru; C to 1 Ru (×2)", 0.0], ["Ru to 2 Ru and 2 Si; O to 1 Ru (×2); C to 1 Ru (×2); O to 1 Si", 0.08], ["Ru to 2 Ru and 1 Si; O to 1 Ru; C to 1 Ru (×5); C to 2 Ru and 1 Si; O to 1 Si", 0.2], ["Ru to 1 Ru and 2 Si; C to 1 Ru (×3); O to 1 Si; O to 1 Ru", 0.22]], "structure_Å": "Ru1 0.00 0.00 1.89; C2 4.57 -4.17 3.58; H3 5.17 -4.50 2.71; H4 5.24 -3.83 4.37; H5 4.01 -5.06 3.92; C6 3.62 -3.11 3.13; O7 2.71 -3.49 2.26; C8 3.68 -1.82 3.62; H9 4.40 -1.64 4.42; C10 2.84 -0.72 3.28; C11 2.86 0.51 4.14; H12 3.45 0.37 5.06; H13 1.84 0.81 4.40; H14 3.29 1.34 3.55; O15 2.09 -0.72 2.25; C16 -0.44 -4.20 3.30; H17 0.59 -4.46 3.04; H18 -0.44 -3.97 4.38; H19 -1.10 -5.04 3.08; C20 -0.84 -2.96 2.54; O21 -0.19 -1.91 2.81; C22 -2.02 -2.93 1.64; C23 -3.24 -2.70 2.38; C24 -3.40 -3.12 3.82; H25 -2.75 -2.50 4.46; H26 -4.44 -2.96 4.12; H27 -3.13 -4.17 3.96; O28 -4.23 -2.06 1.89; C29 0.36 1.99 2.04; O30 0.48 2.61 3.04; C31 -1.95 0.41 2.04; O32 -2.63 0.49 3.01; Si(s) 0.46 -0.57 -0.24; Ru(s) -2.04 0.49 -0.01; Ru(s) 0.36 2.11 0.02; Si(s) 2.82 -3.83 0.53; Si(s) -2.00 -2.05 -0.05; Ru(s) -1.98 -4.65 -0.07; Ru(s) -4.44 -1.32 -0.10"}, "run_times": ["a search for a fragment's poses with the learned potential PET-MAD (144 atoms): 1,921 s on 16 vCPUs (AMD EPYC).", "relaxations with a learned potential, and not DFT (144 atoms): 45 s on one shared H100.", "rev-vdW-DF2 relaxation of a slab, 5 runs (112 to 144 atoms): 51 to 1,362 s each on 16 vCPUs (AMD EPYC, Intel Xeon).", "rev-vdW-DF2 single point on a slab, with a search for lower electronic states, 4 runs (112 to 144 atoms): 32 to 555 s each on 16 vCPUs (AMD EPYC, Intel Xeon).", "r²SCAN+rVV10 single point on a slab, with a search for lower electronic states, 2 runs (112 to 144 atoms): 232 to 247 s each on 16 vCPUs (AMD EPYC).", "optB88-vdW single point on a slab, with a search for lower electronic states, 2 runs (112 to 144 atoms): 64 to 179 s each on 16 vCPUs (AMD EPYC, Intel Xeon).", "RPBE single point on a slab, with a search for lower electronic states, 2 runs (112 to 144 atoms): 51 to 159 s each on 16 vCPUs (AMD EPYC, Intel Xeon).", "rev-vdW-DF2 force constants of an adsorbate by finite differences in the DFT code, 6 runs (144 atoms): 792 to 2,026 s each on 16 vCPUs (AMD EPYC, Intel Xeon)."]}